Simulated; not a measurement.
{"formula": "Mn2AlC", "space_group": "R3m", "property": "magnetic ground state among collinear orders", "method": {"name": "r²SCAN", "program": "dft", "known_error": "On metals of V to Ni other than oxides and halides in our tests, it told rightly whether a magnet has a net moment or is an antiferromagnet in 82 of 96, made strong magnets' net moments 14% too large on average, and gave moments to 13 of 22 that have no magnetic order. Its competing phases and elements may have used any of our builds. Put on one zero, their energies agreed within 0.13 meV per atom in nine of ten, but about one magnetic run in fifty ended in another state."}, "notes": ["The moments are spins alone, and a site's is that within a sphere whose radius is about 0.4 of its atom's shortest bond.", "A label such as Mn1 counts that element's sites, in the structure's order.", "Plain r²SCAN's moments in the antiferromagnetic metals that we tested were about right where the measured ones are large, but 1 to 2 μB too high where those are about 2 μB or less. Plain r²SCAN also gives moments, small or large, to many metals that have no magnetic order."], "caution": "Some of these results are doubtful; see the notes after them.", "values": {"magnetic_order": "antiferromagnetic", "kind_of_order_is_decided_in_this_method": true, "net_moment_μB_per_formula_unit": 0.0, "site_moments_μB": {"Mn1": [2.34, -2.34], "Mn2": [2.31, -2.31], "C": [0.27, -0.27]}, "list_of_orders": [{"order": "the ground state's order (spins opposed in none of the Mn1–Mn2 pairs at 2.74 Å and all at 4.20 Å)", "energy_meV_per_magnetic_atom": -11.5}, {"order": "parallel spins", "energy_meV_per_magnetic_atom": 0}, {"order": "spins opposed in half of the Mn1–Mn2 pairs at 2.74 Å and half at 4.20 Å", "energy_meV_per_magnetic_atom": 102}, {"order": "spins opposed in all of the Mn1–Mn2 pairs at 2.74 Å and none at 4.20 Å", "energy_meV_per_magnetic_atom": 124}]}, "structure": {"cell": {"a": 2.849, "c": 19.227}, "sites": [["Mn", "3a", 0, 0, 0], ["Mn", "3a", 0, 0, 0.2199], ["Al", "3a", 0, 0, 0.4435], ["C", "3a", 0, 0, 0.6103]], "relaxed_in": "r²SCAN", "starting_structure": "a calculated one from the Alexandria database"}, "ground_state": {"method": "r²SCAN", "program": "dft", "energy_above_hull_meV_per_atom": 24}, "notes_on_the_results": {"notes": ["By their coarse meshes of k-points, the list's energies can be several meV off.", "The crystal lies 24 meV per atom above another structure of this formula, one built by analogy with a form of Cr₂AlC, in space group P6_3/mmc.", "Spins are parallel out to 3.95 Å, and opposed in all of the Mn1–Mn2 pairs at 4.23 Å and in none at 4.87 Å. The spins form (001) layers 2.2 to 4.2 Å apart, two up and two down.", "This is the lowest state found from 15 collinear starts. The list's distances and energies, per Mn, are from rougher runs with fewer k-points, on the structure relaxed from parallel spins. With the two compared states relaxed and with the full k-points, this state lies 13.0 meV per Mn below parallel spins. The list leaves out further states, from +128 up."]}}